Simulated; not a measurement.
{"formula": "ScTaS4", "space_group": "C2/m", "property": "one free layer's structure and bands, and the energy to peel it off the crystal", "method": {"name": "r²SCAN+rVV10, with HSE06 for the gap that is marked so", "program": "dft", "known_error": "In our tests its exfoliation energies lay within the wide scatter of measurements for three crystals and 35% under the one measurement for a fourth, the gaps of 11 monolayers were on average a fifth narrower than tunnelling spectra give on a substrate (which itself narrows them), and the ionisation energies of three dichalcogenides were within 0.15 eV of the usual values on a substrate, so that with the narrow gaps their affinities came out 0.4 to 0.6 eV too large, while wide-gap BN's ionisation energy was 1.5 eV too small. Those tests were all without HSE06."}, "notes": ["The layer's other figures leave out spin–orbit coupling.", "The shortest contact between the crystal's layers is S–S.", "The layer was relaxed with about 14 Å of vacuum between its images, keeping its symmetry, and wasn't tested for distortions or unstable vibrations. Its cell is converged to about 0.3% by its stress, with any steps made between relaxations in fixed cells.", "The space group and the ground state are the bulk crystal's, as are the sizes of the errors in the later notes, though their warnings about the method hold for the layer too."], "caution": "Some of these results are doubtful; see the notes after them.", "values": {"exfoliation_energy_meV_per_Å2": 19.3, "exfoliation_energy_meV_per_atom": 71, "exfoliation_energy_from_a_better_stacking_meV_per_Å2": 19.7, "layer_band_gap_eV": 0.41, "layer_gap_is_direct": true, "layer_valence_top_at": "Γ", "layer_conduction_bottom_at": "Γ", "layer_band_gap_hse06_eV": 0.83, "layer_band_gap_with_spin_orbit_eV": 0.4, "layer_ionisation_energy_eV": 6.39, "layer_electron_affinity_eV": 5.98, "layer_magnetic_order": "none", "layer_thickness_between_outermost_nuclei_Å": 2.86, "layer_strain_when_freed_percent": 0.0, "layer_spacing_in_the_crystal_Å": 5.79, "shortest_contact_between_layers_Å": 3.55}, "structure": {"free_layer": {"layer_group_in_its_standard_setting": "p2/m11", "cell": {"a": 3.543, "b": 6.21, "gamma": 90.0}, "columns": ["element", "x", "y", "height_Å"], "atoms": [["Sc", 0.0, 0.0, 0.0], ["Ta", 0.5, 0.5, 0.0], ["S", 0.0, 0.3453, -1.431], ["S", 0.5, 0.8161, -1.415], ["S", 0.5, 0.1839, 1.415], ["S", 0.0, 0.6547, 1.431]], "relaxed_in": "r²SCAN+rVV10"}, "bulk_crystal": {"cell": {"a": 13.129, "b": 3.543, "c": 6.21, "beta": 118.15}, "sites": [["Sc", "2a", 0, 0, 0], ["Ta", "2d", 0, 0.5, 0.5], ["S", "4i", 0.1239, 0, 0.7782], ["S", "4i", 0.3781, 0, 0.6947]], "relaxed_in": "r²SCAN+rVV10", "starting_structure": "a calculated one from the Alexandria database"}}, "ground_state": {"method": "r²SCAN+rVV10", "program": "dft", "energy_above_hull_meV_per_atom": 20, "magnetic_order": "none"}, "notes_on_the_results": {"notes": ["Those differ slightly, which adds to the error of any difference between the runs, and can by itself fail a check.", "By an estimate from runs of rigid layers, the crystal would gain 0.5 meV/Å² by sliding its layers to another stacking.", "Where the edges lie is less sure than the gap, since other valleys may come close.", "In HSE06, by the DFT code, at the same positions and without spin–orbit coupling, the layer's gap is 0.83 eV, direct or nearly so. The crystal's gap in HSE06 is 0.65 eV.", "In the DFT code's r²SCAN+rVV10, the layer's gap is 0.40 eV with spin–orbit coupling and 0.41 eV without.", "The remaining notes are on the crystal's structure and ground state.", "In r²SCAN+rVV10, a gap as narrow as this crystal's is often half the real one, or less."]}, "run_times": {"this_property": ["r²SCAN+rVV10 single point, 11 runs (6 atoms): from 8 s (30 k-points) to 16 s (315 k-points) on 4 vCPUs (AMD EPYC), summing to 2.3 min.", "r²SCAN+rVV10 single point (6 atoms, 315 k-points): 7 s on 16 vCPUs (AMD EPYC).", "r²SCAN+rVV10 relaxation in a fixed cell, 3 runs (6 atoms, 45 k-points, cell with vacuum, 4 steps): 6 to 7 s each on 16 vCPUs (AMD EPYC), summing to 19 s.", "r²SCAN+rVV10 single point with band energies, 2 runs (6 atoms, 45 k-points, bands at 126 k-points, cell with vacuum): 7 to 8 s each on 16 vCPUs (AMD EPYC).", "r²SCAN+rVV10 single point with band energies, 2 runs (6 atoms, 45 k-points, bands at 12 k-points, cell with vacuum): 10 s each on 4 vCPUs (AMD EPYC).", "HSE06 single point with band energies (6 atoms, 70 k-points, bands at 2 k-points): 23 s on 32 vCPUs (AMD EPYC).", "HSE06 single point with band energies (6 atoms, 135 k-points, bands at 6 k-points): 14 s on 16 vCPUs (AMD EPYC).", "HSE06 single point (6 atoms, 70 k-points): 20 s on 32 vCPUs (AMD EPYC).", "HSE06 single point (6 atoms, 135 k-points): 37 s on 16 vCPUs (AMD EPYC).", "HSE06 single point with band energies (6 atoms, 135 k-points, bands at 5 k-points): 20 s on 16 vCPUs (AMD EPYC).", "r²SCAN+rVV10+SOC single point with band energies (6 atoms, 30 k-points, bands at 12 k-points): 10 s on 16 vCPUs (AMD EPYC).", "Together these used 66 vCPU-minutes."]}}